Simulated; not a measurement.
{"series": "the step X–Y + H₂ → X–H + H–Y (X and Y are the bond's own atoms), at the bonds of one interface in a stack of HfSiO₄ on Si(001), at interface 1, the upper (001) face of Si under HfSiO₄", "what_changes": "the bond", "about": "These values are gathered from the members' own records, and the series may have further members that aren't given here. A pair of members is compared in the methods that have both. The methods disagree on it if two put it in opposite orders, each by more than any stated margin, and it's otherwise too close to tell if one is within that margin. Signs are counted likewise. A percentage is null where the mean size is within the margin. Agreement between methods doesn't show that they're right.", "quantities": [{"quantity": "the barrier from the start, in eV", "methods_and_checks": ["Plane-wave PAW DFT, with waves that fade out about a cutoff of 510 eV and end at 561, the one k-point (¼, ¼, ¼) and 0.01 eV of Gaussian smearing. A learned potential proposed each route, and r²SCAN and HSE06 each relaxed its ends and its elastic band, unless a member's note says otherwise. The other hybrids are single points on HSE06's path, and the other functionals on r²SCAN's. Each member has its own lowest route, so the partner atoms can differ, as well as what the series changes. A route has a start and an end. Each is this route's own local minimum, with the reactants or the products side by side, and their lowest form can lie well under it. Against 10 measured activation energies of H₂'s reaction with dangling bonds and of the H's loss, with zero-point terms, HSE06 was 0.35 eV off on average (16% of their size). That missed our marks, but beat predicting no change between like cases. The others' mean misses were: HISS 0.36 eV (17%), r²SCAN 0.39 eV (18%). At the Si and Ge of a channel, its barriers counted from H₂ in the gas were on average 0.33 eV too low (21%), and its energies to free an H atom 0.48 eV too high (18%). Some of the measured barriers count from H₂ dissolved in the oxide, which could move that first error by 0.1 eV (6%) either way. Those are all in Si, SiGe, SiC or SiO₂, and no other material's, passivant's or step's energy was checked."], "members": [{"member": "one of the stack's own Hf–O bonds, at Hf196–O105, 1.4 Å into the amorphous HfSiO₄ from interface 1, the upper (001) face of Si under HfSiO₄", "note": "The two paths differ in whether O107–Hf172 changes, so some of the functionals' spread may come from that.", "HSE06": 2.47, "HISS": 2.47, "r²SCAN": 2.56, "r²SCAN+rVV10": 2.55, "RPBE": 2.66}, {"member": "one of the stack's own Si–O bonds, at Si100–O105, 0.1 Å into the Si from interface 1, the upper (001) face of Si under HfSiO₄", "note": "The two paths differ in whether O111–Hf196 changes, so some of the functionals' spread may come from that.", "HSE06": 2.07, "HISS": 2.17, "r²SCAN": 2.14, "r²SCAN+rVV10": 2.18, "RPBE": 2.13}], "agreement": {"margin": 0.05, "all methods": {"on_each_member's_sign": {"agree": 2, "disagree": 0}, "on_each_pair's_order": {"agree": 1, "disagree": 0}}, "HISS against HSE06": {"on_each_member's_sign": {"agree": 2, "disagree": 0}, "on_each_pair's_order": {"agree": 1, "disagree": 0}, "mean_difference": 0.05, "mean_absolute_difference_as_percent_of_the_mean_size": 2.2, "mean_absolute_difference_in_changes_between_members_as_percent_of_their_mean_size": 25.0}, "r²SCAN against HSE06": {"on_each_member's_sign": {"agree": 2, "disagree": 0}, "on_each_pair's_order": {"agree": 1, "disagree": 0}, "mean_difference": 0.08, "mean_absolute_difference_as_percent_of_the_mean_size": 3.5, "mean_absolute_difference_in_changes_between_members_as_percent_of_their_mean_size": 5.0}, "r²SCAN+rVV10 against HSE06": {"on_each_member's_sign": {"agree": 2, "disagree": 0}, "on_each_pair's_order": {"agree": 1, "disagree": 0}, "mean_difference": 0.095, "mean_absolute_difference_as_percent_of_the_mean_size": 4.2, "mean_absolute_difference_in_changes_between_members_as_percent_of_their_mean_size": 7.5}, "RPBE against HSE06": {"on_each_member's_sign": {"agree": 2, "disagree": 0}, "on_each_pair's_order": {"agree": 1, "disagree": 0}, "mean_difference": 0.125, "mean_absolute_difference_as_percent_of_the_mean_size": 5.5, "mean_absolute_difference_in_changes_between_members_as_percent_of_their_mean_size": 32.5}}}, {"quantity": "the reverse barrier, in eV", "methods_and_checks": ["Plane-wave PAW DFT, with waves that fade out about a cutoff of 510 eV and end at 561, the one k-point (¼, ¼, ¼) and 0.01 eV of Gaussian smearing. A learned potential proposed each route, and r²SCAN and HSE06 each relaxed its ends and its elastic band, unless a member's note says otherwise. The other hybrids are single points on HSE06's path, and the other functionals on r²SCAN's. Each member has its own lowest route, so the partner atoms can differ, as well as what the series changes. A route has a start and an end. Each is this route's own local minimum, with the reactants or the products side by side, and their lowest form can lie well under it. Against 10 measured activation energies of H₂'s reaction with dangling bonds and of the H's loss, with zero-point terms, HSE06 was 0.35 eV off on average (16% of their size). That missed our marks, but beat predicting no change between like cases. The others' mean misses were: HISS 0.36 eV (17%), r²SCAN 0.39 eV (18%). At the Si and Ge of a channel, its barriers counted from H₂ in the gas were on average 0.33 eV too low (21%), and its energies to free an H atom 0.48 eV too high (18%). Some of the measured barriers count from H₂ dissolved in the oxide, which could move that first error by 0.1 eV (6%) either way. Those are all in Si, SiGe, SiC or SiO₂, and no other material's, passivant's or step's energy was checked."], "members": [{"member": "one of the stack's own Hf–O bonds, at Hf196–O105, 1.4 Å into the amorphous HfSiO₄ from interface 1, the upper (001) face of Si under HfSiO₄", "note": "The two paths differ in whether O107–Hf172 changes, so some of the functionals' spread may come from that.", "HSE06": 0.22, "HISS": 0.2, "r²SCAN": 0.22, "r²SCAN+rVV10": 0.24, "RPBE": 0.23}, {"member": "one of the stack's own Si–O bonds, at Si100–O105, 0.1 Å into the Si from interface 1, the upper (001) face of Si under HfSiO₄", "note": "The two paths differ in whether O111–Hf196 changes, so some of the functionals' spread may come from that.", "HSE06": 1.09, "HISS": 1.17, "r²SCAN": 1.02, "r²SCAN+rVV10": 1.04, "RPBE": 1.03}], "agreement": {"margin": 0.05, "all methods": {"on_each_member's_sign": {"agree": 2, "disagree": 0}, "on_each_pair's_order": {"agree": 1, "disagree": 0}}, "HISS against HSE06": {"on_each_member's_sign": {"agree": 2, "disagree": 0}, "on_each_pair's_order": {"agree": 1, "disagree": 0}, "mean_difference": 0.03, "mean_absolute_difference_as_percent_of_the_mean_size": 7.6, "mean_absolute_difference_in_changes_between_members_as_percent_of_their_mean_size": 11.5}, "r²SCAN against HSE06": {"on_each_member's_sign": {"agree": 2, "disagree": 0}, "on_each_pair's_order": {"agree": 1, "disagree": 0}, "mean_difference": -0.035, "mean_absolute_difference_as_percent_of_the_mean_size": 5.3, "mean_absolute_difference_in_changes_between_members_as_percent_of_their_mean_size": 8.0}, "r²SCAN+rVV10 against HSE06": {"on_each_member's_sign": {"agree": 2, "disagree": 0}, "on_each_pair's_order": {"agree": 1, "disagree": 0}, "mean_difference": -0.015, "mean_absolute_difference_as_percent_of_the_mean_size": 5.3, "mean_absolute_difference_in_changes_between_members_as_percent_of_their_mean_size": 8.0}, "RPBE against HSE06": {"on_each_member's_sign": {"agree": 2, "disagree": 0}, "on_each_pair's_order": {"agree": 1, "disagree": 0}, "mean_difference": -0.025, "mean_absolute_difference_as_percent_of_the_mean_size": 5.3, "mean_absolute_difference_in_changes_between_members_as_percent_of_their_mean_size": 8.0}}}, {"quantity": "the reaction energy, in eV", "methods_and_checks": ["Plane-wave PAW DFT, with waves that fade out about a cutoff of 510 eV and end at 561, the one k-point (¼, ¼, ¼) and 0.01 eV of Gaussian smearing. A learned potential proposed each route, and r²SCAN and HSE06 each relaxed its ends and its elastic band, unless a member's note says otherwise. The other hybrids are single points on HSE06's path, and the other functionals on r²SCAN's. Each member has its own lowest route, so the partner atoms can differ, as well as what the series changes. A route has a start and an end. Each is this route's own local minimum, with the reactants or the products side by side, and their lowest form can lie well under it. Against 10 measured activation energies of H₂'s reaction with dangling bonds and of the H's loss, with zero-point terms, HSE06 was 0.35 eV off on average (16% of their size). That missed our marks, but beat predicting no change between like cases. The others' mean misses were: HISS 0.36 eV (17%), r²SCAN 0.39 eV (18%). At the Si and Ge of a channel, its barriers counted from H₂ in the gas were on average 0.33 eV too low (21%), and its energies to free an H atom 0.48 eV too high (18%). Some of the measured barriers count from H₂ dissolved in the oxide, which could move that first error by 0.1 eV (6%) either way. Those are all in Si, SiGe, SiC or SiO₂, and no other material's, passivant's or step's energy was checked."], "members": [{"member": "one of the stack's own Hf–O bonds, at Hf196–O105, 1.4 Å into the amorphous HfSiO₄ from interface 1, the upper (001) face of Si under HfSiO₄", "note": "The two paths differ in whether O107–Hf172 changes, so some of the functionals' spread may come from that.", "HSE06": 2.24, "HISS": 2.27, "r²SCAN": 2.33, "r²SCAN+rVV10": 2.31, "RPBE": 2.44}, {"member": "one of the stack's own Si–O bonds, at Si100–O105, 0.1 Å into the Si from interface 1, the upper (001) face of Si under HfSiO₄", "note": "The two paths differ in whether O111–Hf196 changes, so some of the functionals' spread may come from that.", "HSE06": 0.98, "HISS": 1.0, "r²SCAN": 1.13, "r²SCAN+rVV10": 1.14, "RPBE": 1.1}], "agreement": {"margin": 0.05, "all methods": {"on_each_member's_sign": {"agree": 2, "disagree": 0}, "on_each_pair's_order": {"agree": 1, "disagree": 0}}, "HISS against HSE06": {"on_each_member's_sign": {"agree": 2, "disagree": 0}, "on_each_pair's_order": {"agree": 1, "disagree": 0}, "mean_difference": 0.025, "mean_absolute_difference_as_percent_of_the_mean_size": 1.6, "mean_absolute_difference_in_changes_between_members_as_percent_of_their_mean_size": 0.8}, "r²SCAN against HSE06": {"on_each_member's_sign": {"agree": 2, "disagree": 0}, "on_each_pair's_order": {"agree": 1, "disagree": 0}, "mean_difference": 0.12, "mean_absolute_difference_as_percent_of_the_mean_size": 7.5, "mean_absolute_difference_in_changes_between_members_as_percent_of_their_mean_size": 4.8}, "r²SCAN+rVV10 against HSE06": {"on_each_member's_sign": {"agree": 2, "disagree": 0}, "on_each_pair's_order": {"agree": 1, "disagree": 0}, "mean_difference": 0.115, "mean_absolute_difference_as_percent_of_the_mean_size": 7.1, "mean_absolute_difference_in_changes_between_members_as_percent_of_their_mean_size": 7.1}, "RPBE against HSE06": {"on_each_member's_sign": {"agree": 2, "disagree": 0}, "on_each_pair's_order": {"agree": 1, "disagree": 0}, "mean_difference": 0.16, "mean_absolute_difference_as_percent_of_the_mean_size": 9.9, "mean_absolute_difference_in_changes_between_members_as_percent_of_their_mean_size": 6.3}}}, {"quantity": "the top's height over the separated reactants, with the site neutral, any molecule in the gas and any carrier at the band edge of Si, in eV", "methods_and_checks": ["Plane-wave PAW DFT, with waves that fade out about a cutoff of 510 eV and end at 561, the one k-point (¼, ¼, ¼) and 0.01 eV of Gaussian smearing. A learned potential proposed each route, and r²SCAN and HSE06 each relaxed its ends and its elastic band, unless a member's note says otherwise. The other hybrids are single points on HSE06's path, and the other functionals on r²SCAN's. Each member has its own lowest route, so the partner atoms can differ, as well as what the series changes. A route has a start and an end. Each is this route's own local minimum, with the reactants or the products side by side, and their lowest form can lie well under it. Against 10 measured activation energies of H₂'s reaction with dangling bonds and of the H's loss, with zero-point terms, HSE06 was 0.35 eV off on average (16% of their size). That missed our marks, but beat predicting no change between like cases. The others' mean misses were: HISS 0.36 eV (17%), r²SCAN 0.39 eV (18%). At the Si and Ge of a channel, its barriers counted from H₂ in the gas were on average 0.33 eV too low (21%), and its energies to free an H atom 0.48 eV too high (18%). Some of the measured barriers count from H₂ dissolved in the oxide, which could move that first error by 0.1 eV (6%) either way. Those are all in Si, SiGe, SiC or SiO₂, and no other material's, passivant's or step's energy was checked."], "members": [{"member": "one of the stack's own Hf–O bonds, at Hf196–O105, 1.4 Å into the amorphous HfSiO₄ from interface 1, the upper (001) face of Si under HfSiO₄", "note": "The two paths differ in whether O107–Hf172 changes, so some of the functionals' spread may come from that.", "HSE06": 2.74, "HISS": 2.7, "r²SCAN": 2.77, "r²SCAN+rVV10": 2.66, "RPBE": 3.19}, {"member": "one of the stack's own Si–O bonds, at Si100–O105, 0.1 Å into the Si from interface 1, the upper (001) face of Si under HfSiO₄", "note": "The two paths differ in whether O111–Hf196 changes, so some of the functionals' spread may come from that.", "HSE06": 2.34, "HISS": 2.4, "r²SCAN": 2.35, "r²SCAN+rVV10": 2.28, "RPBE": 2.65}], "agreement": {"margin": 0.05, "all methods": {"on_each_member's_sign": {"agree": 2, "disagree": 0}, "on_each_pair's_order": {"agree": 1, "disagree": 0}}, "HISS against HSE06": {"on_each_member's_sign": {"agree": 2, "disagree": 0}, "on_each_pair's_order": {"agree": 1, "disagree": 0}, "mean_difference": 0.01, "mean_absolute_difference_as_percent_of_the_mean_size": 2.0, "mean_absolute_difference_in_changes_between_members_as_percent_of_their_mean_size": 25.0}, "r²SCAN against HSE06": {"on_each_member's_sign": {"agree": 2, "disagree": 0}, "on_each_pair's_order": {"agree": 1, "disagree": 0}, "mean_difference": 0.02, "mean_absolute_difference_as_percent_of_the_mean_size": 0.8, "mean_absolute_difference_in_changes_between_members_as_percent_of_their_mean_size": 5.0}, "r²SCAN+rVV10 against HSE06": {"on_each_member's_sign": {"agree": 2, "disagree": 0}, "on_each_pair's_order": {"agree": 1, "disagree": 0}, "mean_difference": -0.07, "mean_absolute_difference_as_percent_of_the_mean_size": 2.8, "mean_absolute_difference_in_changes_between_members_as_percent_of_their_mean_size": 5.0}, "RPBE against HSE06": {"on_each_member's_sign": {"agree": 2, "disagree": 0}, "on_each_pair's_order": {"agree": 1, "disagree": 0}, "mean_difference": 0.38, "mean_absolute_difference_as_percent_of_the_mean_size": 15.0, "mean_absolute_difference_in_changes_between_members_as_percent_of_their_mean_size": 35.0}}}]}